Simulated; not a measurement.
{"formula": "Tl2RaO2", "space_group": "R-3m", "property": "refractive index and optical absorption", "method": {"name": "r²SCAN+rVV10 by independent particles, moved to HSE06's gap, without excitons, local fields, phonons or spin–orbit coupling", "program": "dft", "known_error": "In our tests on 54 crystals with direct gaps over 1.2 eV, it missed the refractive index measured below the gap by 3% on average, while Abbe numbers were about a quarter too high, and absorption near the edge was often only half the measured."}, "notes": ["Local fields would lower the index and the absorption most for light polarised perpendicular to its layers. In our tests on four layered semiconductors, that index less the one within the layers was 0.2 to 0.6 too high, so a large birefringence may be half the real one, and a small one many times too small or of the wrong sign. If p, d or f levels of Tl form a band edge, spin–orbit coupling mixes them, which can shrink the spread between polarisations.", "The onsets share the error of HSE06's gap. In our tests on 150 semiconductors to which it gave 1 to 4 eV, HSE06 missed the measured gap by 0.3 eV on average, and was up to about 1 eV too narrow in ionic ones.", "The remaining notes are on the crystal's structure and ground state.", "Nearly all the compounds of Ra from which the hull is built are copies of like elements' compounds, so a missing competing phase is likelier than usual.", "The gap in r²SCAN+rVV10 is typically 20 to 30% too narrow, by our tests.", "With spin–orbit coupling a gap in r²SCAN+rVV10 is usually too narrow, so it needn't be nearer the real one than the gap without."], "caution": "Some of these results are doubtful; see the notes after them.", "values": {"refractive_index_at_long_wavelengths": 2.59, "electronic_permittivity": 6.71, "refractive_index_at_589_nm": 2.89, "refractive_index_at_589_nm_by_polarisation": {"across c": 2.83, "along c": 3.02}, "birefringence_at_long_wavelengths": 0.082, "birefringence_at_589_nm": 0.185, "abbe_number": null, "onset_of_direct_absorption_at_1_per_μm_eV": 2.33, "onset_above_band_gap_eV": 0.31, "onset_of_direct_absorption_at_10_per_μm_eV": 2.94, "direct_absorption_at_589_nm_per_μm": 0, "efficiency_of_an_ideal_solar_cell_0.5_μm_thick_by_direct_absorption_percent": 12.8}, "structure": {"cell": {"a": 3.819, "c": 27.429}, "sites": [["Tl", "6c", 0, 0, 0.2209], ["Ra", "3a", 0, 0, 0], ["O", "6c", 0, 0, 0.3933]], "relaxed_in": "r²SCAN+rVV10", "starting_structure": "a guess, made by putting other elements into another crystal's structure, with its cell estimated from like compounds, by learned potentials and a fit to DFT's volumes"}, "ground_state": {"method": "r²SCAN+rVV10", "program": "dft", "energy_above_hull_meV_per_atom": 14, "magnetic_order": "none"}, "notes_on_the_results": {"notes": ["Every transition is moved up by 0.50 eV, which makes the least direct gap 2.24 eV, as in HSE06. The band gap in HSE06 is 2.02 eV, and without phonons nothing is absorbed between the two.", "The transition across r²SCAN+rVV10's least direct gap, at Γ, is allowed: its Kane energy 2|p|²/m is 3.02 eV, as a mean over polarisations (0.00 across c and 9.1 along c).", "Some polarisation reaches 1 per μm at 2.26 eV, and at 2.67 eV all of them do, a spread of 0.42 eV. By axis, it is first reached at 2.67 eV across c and 2.26 eV along c.", "Up to 9 eV, the mean ε₂, smoothed by 0.1 eV, has peaks of 14 at 3.8 eV and 4.0 at 8.1 eV.", "The mean index rises by 0.3215 from 656 to 486 nm, for an Abbe number of 5.9, which doesn't count, since the crystal absorbs at or near those wavelengths.", "Sunlight (AM1.5G) offers 14.2 mA/cm² above the band gap of 2.02 eV, of which a film 500 nm thick on a mirror, with no reflection at its front, absorbs 8.2 by direct transitions. With only the radiative loss of a perfect absorber with that gap, a film's efficiency would be 12.8%.", "Spin–orbit coupling, which is left out, narrows the least direct gap by 0.11 eV, and may move the onsets by as much."]}, "run_times": {"this_property": ["HSE06 single point with band energies (5 atoms, 100 k-points, bands at 5 k-points): 15 s on 16 vCPUs (Intel Xeon).", "r²SCAN+rVV10 single point with independent-particle optics, 2 runs (5 atoms, 169 k-points): 17 s (1 k-point for the optics, 15 empty bands) and 6.4 min (28 empty bands, k·p interpolation between the k-points) on 4 vCPUs (Intel Xeon).", "Together these used 31 vCPU-minutes."]}}